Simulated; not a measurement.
{"formula": "PaIO6", "space_group": "R-3", "property": "effective masses", "method": {"name": "r²SCAN without spin–orbit coupling or phonons, as the bare bands' conductivity masses, averaged over each edge's carriers at 300 K", "program": "The DFT code and BoltzTraP2 26.3.1", "known_error": "We have no test on f bands, whose masses depend strongly on the functional."}, "notes": ["A carrier's mass is the harmonic mean over directions.", "The distance to the next band is the least at one k-point, among the states within 0.1 eV of the edge.", "In reality an actinide's 5f bands are much changed by spin–orbit coupling and by correlation, which are left out, so the figures for any edge that is made of them are only a rough guide.", "Coordinates of k are in the reciprocal axes of the conventional cell.", "The remaining notes are on the crystal's structure and ground state.", "Few compounds of Pa have been made, so a missing competing phase is likelier than usual.", "Where empty 5f levels set the gap, that in r²SCAN can be far narrower than a hybrid functional's, and we haven't tested it against measurement."], "values": {"electron_mass_mₑ": 3.0, "electron_masses_by_direction_mₑ": {"in the ab plane": 7.0, "along c": 1.4}, "electron_density_of_states_mass_mₑ": 4.2, "effective_density_of_conduction_states_at_300_K_per_cm3": 2.1e+20, "conduction_bottom_at": "zone-boundary point k = (0, 0, 1.5)", "distance_to_the_next_conduction_band_eV": 0.52, "hole_mass_mₑ": 2.9, "hole_masses_by_direction_mₑ": {"in the ab plane": 3.4, "along c": 2.3}, "hole_density_of_states_mass_mₑ": 6.7, "effective_density_of_valence_states_at_300_K_per_cm3": 4.3e+20, "valence_top_at": "zone-boundary point k = (0.5, 0, 0.5)", "distance_to_the_next_valence_band_eV": 0.0}, "structure": {"cell": {"a": 5.497, "c": 13.94}, "sites": [["Pa", "3a", 0, 0, 0], ["I", "3b", 0, 0, 0.5], ["O", "18f", 0.0255, 0.436, 0.244]], "relaxed_in": "r²SCAN", "starting_structure": "a calculated one from the Alexandria database"}, "ground_state": {"method": "r²SCAN", "program": "dft", "energy_above_hull_meV_per_atom": 2, "magnetic_order": "none"}, "run_times": {"this_property": ["r²SCAN single point with band energies (8 atoms, 98 k-points, bands at 74 k-points): 12 s on 4 vCPUs (Intel Xeon).", "r²SCAN single point with band energies, 4 runs (8 atoms, 98 k-points): from 6 s (bands at 274 k-points) to 16 s (bands at 320 k-points) on 16 vCPUs, summing to 43 s.", "BoltzTraP2, band interpolation and Boltzmann transport (8 atoms, 4 bands, 597 irreducible k-points): 11 s on 4 vCPUs (AMD EPYC).", "Together these used 13 vCPU-minutes."]}}